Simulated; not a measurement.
{"material": "amorphous Si₁O₁.₂₂N₀.₅₂ on 4H-SiC", "family": "amorphous insulators on GaN and silicon carbide", "design": {"channel": "4H-SiC", "host": "Si", "guest": "Si", "share": 0.4, "nitrogen": 0.3}, "what": "one cell of amorphous Si₁O₁.₂₂N₀.₅₂", "formula": "N22O53Si43", "method": "Quenched from the melt with the learned potential PET-MAD, which also gave the vibrations, and relaxed with its cell in r²SCAN (our DFT code). The gap with vibrations is from one snapshot, so its difference from the gap at rest is noisy. A gap is at Γ. It passes over one filled level for every 20 anions, and up to as many empty ones that are spread over fewer than ten atoms. The optical permittivity is from r²SCAN in VASP.", "check_against_measurements": {"summary": "Barriers for holes were compared with 18 photoemission values from three groups, mostly of simple oxides on GaN. A change of insulator within one group's values was 0.63 eV off, against 1.03 eV for predicting no change, but among the metal oxides alone it was hardly better than predicting no change. Barriers for electrons failed the same check (1.6 eV off, no better than no change), and oxynitrides, the interface's own dipole and the other properties are unchecked.", "properties": {"barrier for holes": {"bar": "missed, with an error in a change of 0.63 eV, where 0.5 was allowed and predicting no change gives 1.03", "least_change_taken_as_resolved": "0.65 eV"}}, "failed": {"barrier for electrons": "an error in a change of 1.63 eV, against a bar of 0.50 and 1.60 for predicting no change"}}, "known_limit": "Against 12 measured cases on GaN and SiC, ten of this method's conduction edges were within about 0.8 eV, as often high as low. MgO's was about 3 eV too low, and that of an oxide of Al and Ti 1.5 eV too high. So a change in the barrier for electrons between insulators was no better than predicting none.", "caveats": ["By our own rule, a cell is partly crystallised if its cations' strongest Bragg peak is over half a perfect crystal's. Glassy ones have 0.15 to 0.4 of it, and some lie between.", "The hybrid's gaps of these glasses can miss those of real films by about 2 eV either way. Silica's is 9.9 eV against a measured 8.9 (Afanas'ev and Stesmans, 2000), and MgO's barriers on GaN are 2.3 eV for holes and 0.1 for electrons, against a measured 1.2 and 2.8 (Supardan and colleagues, 2019)."], "quench_ps": 13.8, "partly_crystallised": false, "density_g_cm3": 2.422, "optical_permittivity_zz": 2.597, "gap_ev": {"r2scan": 3.677, "hse06": 4.627, "dielectric_dependent_pbe0": 6.61, "dielectric_dependent_pbe0_with_vibrations": 6.548}, "cations": {"Si": {"anions_around": 3.977, "median_bond_angstrom": 1.644}}, "largest_force_left_ev_angstrom": 0.03, "structure_from_learned_potential": {"lattice_angstrom": [[11.734, 0.0, 0.0], [0.0, 11.734, 0.0], [0.0, 0.0, 11.734]], "sites_fractional": [["Si", 0.1659, 0.1755, 0.5386], ["O", 0.8281, 0.7719, 0.9841], ["Si", 0.0237, 0.4004, 0.8891], ["N", 0.8959, 0.3792, 0.9369], ["N", 0.7864, 0.3628, 0.4951], ["N", 0.1469, 0.898, 0.6527], ["O", 0.5831, 0.5717, 0.8099], ["Si", 0.8931, 0.766, 0.1038], ["O", 0.5226, 0.0035, 0.2361], ["Si", 0.1102, 0.8653, 0.0282], ["N", 0.6123, 0.3296, 0.3794], ["O", 0.467, 0.3777, 0.7819], ["N", 0.0331, 0.466, 0.7535], ["N", 0.7517, 0.8218, 0.7576], ["Si", 0.6061, 0.606, 0.9432], ["O", 0.9098, 0.9751, 0.657], ["O", 0.942, 0.6383, 0.1027], ["O", 0.6226, 0.743, 0.9401], ["O", 0.3672, 0.8658, 0.5966], ["O", 0.4458, 0.5653, 0.4649], ["O", 0.8047, 0.2212, 0.2825], ["O", 0.5304, 0.8483, 0.7386], ["O", 0.0138, 0.4144, 0.4192], ["N", 0.3099, 0.4803, 0.1268], ["O", 0.4234, 0.5958, 0.6796], ["Si", 0.9634, 0.592, 0.7635], ["Si", 0.1694, 0.4395, 0.1223], ["O", 0.1667, 0.1975, 0.0359], ["Si", 0.4514, 0.2776, 0.8771], ["Si", 0.9503, 0.7092, 0.5325], ["Si", 0.238, 0.8255, 0.5535], ["O", 0.813, 0.112, 0.0841], ["Si", 0.7783, 0.9498, 0.6802], ["O", 0.8318, 0.7817, 0.227], ["O", 0.9783, 0.686, 0.6634], ["O", 0.1532, 0.278, 0.6289], ["Si", 0.8715, 0.1232, 0.2102], ["Si", 0.7934, 0.4571, 0.8826], ["O", 0.5389, 0.2161, 0.1902], ["N", 0.5705, 0.2247, 0.5919], ["O", 0.0188, 0.6571, 0.8725], ["Si", 0.184, 0.9509, 0.7868], ["Si", 0.029, 0.9552, 0.5788], ["O", 0.5511, 0.1878, 0.8342], ["Si", 0.6427, 0.3395, 0.5238], ["O", 0.4568, 0.8427, 0.3785], ["N", 0.2343, 0.1186, 0.2492], ["N", 0.1252, 0.5594, 0.1981], ["Si", 0.0735, 0.6168, 0.0779], ["N", 0.2483, 0.6701, 0.556], ["Si", 0.1334, 0.3907, 0.3559], ["N", 0.1323, 0.3349, 0.2143], ["O", 0.9777, 0.8392, 0.502], ["Si", 0.2815, 0.0087, 0.1614], ["Si", 0.6391, 0.8, 0.6646], ["Si", 0.5452, 0.9428, 0.3566], ["Si", 0.8849, 0.4726, 0.4302], ["Si", 0.5139, 0.5874, 0.5802], ["Si", 0.5937, 0.1405, 0.7128], ["N", 0.3204, 0.6765, 0.3128], ["O", 0.8323, 0.5606, 0.7926], ["Si", 0.2915, 0.1917, 0.3621], ["Si", 0.4201, 0.9217, 0.7061], ["Si", 0.4622, 0.1257, 0.5367], ["O", 0.1758, 0.2625, 0.4136], ["O", 0.5284, 0.049, 0.4456], ["O", 0.5932, 0.0835, 0.0317], ["O", 0.3884, 0.2838, 0.3304], ["N", 0.8906, 0.6077, 0.4654], ["O", 0.3341, 0.2087, 0.8743], ["O", 0.1571, 0.0842, 0.8251], ["N", 0.138, 0.317, 0.851], ["O", 0.7141, 0.5265, 0.9771], ["N", 0.2427, 0.4859, 0.3727], ["O", 0.5894, 0.459, 0.6088], ["N", 0.2451, 0.6765, 0.7975], ["O", 0.0959, 0.4816, 0.0053], ["O", 0.7331, 0.9593, 0.9227], ["Si", 0.7678, 0.9002, 0.2556], ["N", 0.1161, 0.8693, 0.8829], ["Si", 0.5071, 0.0946, 0.1364], ["Si", 0.4461, 0.4559, 0.0818], ["Si", 0.2828, 0.6047, 0.6866], ["O", 0.7056, 0.9244, 0.1349], ["O", 0.3225, 0.8897, 0.2124], ["O", 0.8239, 0.4444, 0.3045], ["Si", 0.3229, 0.8228, 0.334], ["O", 0.4988, 0.5686, 0.0215], ["O", 0.3261, 0.9487, 0.7999], ["O", 0.5134, 0.432, 0.201], ["O", 0.1783, 0.9739, 0.078], ["O", 0.4614, 0.3437, 0.9985], ["O", 0.6733, 0.892, 0.354], ["N", 0.3217, 0.1455, 0.5006], ["O", 0.6917, 0.899, 0.5795], ["O", 0.0047, 0.1469, 0.1933], ["Si", 0.511, 0.3175, 0.277], ["Si", 0.3081, 0.6003, 0.4408], ["O", 0.6975, 0.3837, 0.8012], ["N", 0.2221, 0.8648, 0.4205], ["Si", 0.7323, 0.8214, 0.9017], ["N", 0.0702, 0.0787, 0.5247], ["Si", 0.1445, 0.7233, 0.8774], ["O", 0.9889, 0.8667, 0.096], ["Si", 0.1308, 0.1948, 0.1713], ["Si", 0.5835, 0.4456, 0.7575], ["Si", 0.1483, 0.3837, 0.718], ["Si", 0.7581, 0.3311, 0.3496], ["N", 0.1553, 0.7237, 0.0287], ["O", 0.4784, 0.0545, 0.6657], ["O", 0.2496, 0.4674, 0.6772], ["O", 0.6088, 0.6867, 0.5911], ["Si", 0.2615, 0.567, 0.2448], ["O", 0.8537, 0.0054, 0.2805], ["O", 0.3811, 0.0717, 0.0872], ["Si", 0.7158, 0.0243, 0.0416], ["Si", 0.1972, 0.1951, 0.8984], ["O", 0.7097, 0.0689, 0.718]]}, "structure_after_r2scan": {"lattice_angstrom": [[11.747, -0.296, 0.329], [-0.296, 11.631, -0.246], [0.329, -0.246, 11.884]], "sites_fractional": [["Si", 0.1742, 0.1704, 0.5415], ["O", 0.8335, 0.7633, 0.967], ["Si", 0.0158, 0.397, 0.8914], ["N", 0.8813, 0.3803, 0.9288], ["N", 0.7847, 0.3626, 0.4915], ["N", 0.1421, 0.8978, 0.6605], ["O", 0.583, 0.5785, 0.8075], ["Si", 0.8845, 0.7554, 0.0895], ["O", 0.5241, 0.0131, 0.2344], ["Si", 0.1071, 0.8635, 0.0332], ["N", 0.6149, 0.3361, 0.374], ["O", 0.4624, 0.3807, 0.7823], ["N", 0.0381, 0.4558, 0.7564], ["N", 0.7459, 0.8284, 0.7513], ["Si", 0.604, 0.6115, 0.9405], ["O", 0.9129, 0.9882, 0.6685], ["O", 0.9368, 0.6308, 0.0969], ["O", 0.6249, 0.7502, 0.9413], ["O", 0.3621, 0.8736, 0.5926], ["O", 0.4477, 0.5643, 0.4623], ["O", 0.802, 0.2056, 0.2892], ["O", 0.5246, 0.8541, 0.7275], ["O", 0.016, 0.4088, 0.4337], ["N", 0.3053, 0.4798, 0.13], ["O", 0.4285, 0.6016, 0.6785], ["Si", 0.9737, 0.5825, 0.7588], ["Si", 0.1623, 0.4367, 0.1283], ["O", 0.1655, 0.2018, 0.0421], ["Si", 0.4474, 0.2822, 0.8765], ["Si", 0.9534, 0.7019, 0.5373], ["Si", 0.2335, 0.8211, 0.5602], ["O", 0.8289, 0.1084, 0.0884], ["Si", 0.7788, 0.9609, 0.6818], ["O", 0.8057, 0.7669, 0.2058], ["O", 0.9989, 0.6671, 0.6546], ["O", 0.1675, 0.2677, 0.64], ["Si", 0.8754, 0.1115, 0.2152], ["Si", 0.7876, 0.4576, 0.8723], ["O", 0.5399, 0.2248, 0.1827], ["N", 0.5705, 0.2311, 0.5912], ["O", 0.0212, 0.6511, 0.8685], ["Si", 0.18, 0.9503, 0.7928], ["Si", 0.0309, 0.954, 0.5887], ["O", 0.5446, 0.1921, 0.8315], ["Si", 0.641, 0.3447, 0.5186], ["O", 0.4403, 0.8604, 0.3797], ["N", 0.2405, 0.1241, 0.2478], ["N", 0.1222, 0.5622, 0.2037], ["Si", 0.0706, 0.6133, 0.0879], ["N", 0.2554, 0.6673, 0.5621], ["Si", 0.1347, 0.3845, 0.3657], ["N", 0.1294, 0.3331, 0.2243], ["O", 0.9706, 0.8364, 0.5202], ["Si", 0.2837, 0.0069, 0.163], ["Si", 0.639, 0.8072, 0.658], ["Si", 0.5401, 0.9512, 0.3501], ["Si", 0.8897, 0.4669, 0.4321], ["Si", 0.5157, 0.5896, 0.5741], ["Si", 0.5923, 0.1481, 0.7083], ["N", 0.3252, 0.678, 0.3161], ["O", 0.8385, 0.5552, 0.7817], ["Si", 0.2977, 0.1967, 0.3622], ["Si", 0.4164, 0.9252, 0.7022], ["Si", 0.4644, 0.1295, 0.5348], ["O", 0.1807, 0.262, 0.421], ["O", 0.5387, 0.0585, 0.4424], ["O", 0.6092, 0.0851, 0.0299], ["O", 0.3915, 0.2965, 0.3325], ["N", 0.8891, 0.6054, 0.4627], ["O", 0.3272, 0.2127, 0.8742], ["O", 0.1479, 0.0821, 0.8345], ["N", 0.1322, 0.3151, 0.858], ["O", 0.7084, 0.5321, 0.9662], ["N", 0.2402, 0.4883, 0.3736], ["O", 0.5869, 0.4643, 0.6038], ["N", 0.2505, 0.6816, 0.7998], ["O", 0.0869, 0.4737, 0.0171], ["O", 0.7577, 0.9609, 0.9211], ["Si", 0.7551, 0.8895, 0.243], ["N", 0.1174, 0.8661, 0.8909], ["Si", 0.5148, 0.0966, 0.1321], ["Si", 0.4437, 0.4593, 0.0857], ["Si", 0.288, 0.6064, 0.6886], ["O", 0.7016, 0.9232, 0.127], ["O", 0.3099, 0.8904, 0.2197], ["O", 0.8456, 0.431, 0.3026], ["Si", 0.3113, 0.8249, 0.3387], ["O", 0.4967, 0.5735, 0.024], ["O", 0.3221, 0.9545, 0.7988], ["O", 0.5125, 0.4412, 0.1992], ["O", 0.1781, 0.9737, 0.0855], ["O", 0.4601, 0.3465, 0.9989], ["O", 0.6576, 0.8854, 0.3425], ["N", 0.3273, 0.1469, 0.4943], ["O", 0.7002, 0.9074, 0.5778], ["O", 0.0107, 0.1343, 0.206], ["Si", 0.5159, 0.328, 0.2732], ["Si", 0.3133, 0.6017, 0.4414], ["O", 0.69, 0.3874, 0.7883], ["N", 0.2071, 0.8515, 0.4313], ["Si", 0.7409, 0.8219, 0.895], ["N", 0.0768, 0.0716, 0.5247], ["Si", 0.1455, 0.7208, 0.8818], ["O", 0.9806, 0.8619, 0.0963], ["Si", 0.1351, 0.1921, 0.1781], ["Si", 0.5803, 0.4513, 0.7515], ["Si", 0.1549, 0.3781, 0.7262], ["Si", 0.7628, 0.325, 0.3472], ["N", 0.1502, 0.7222, 0.031], ["O", 0.4765, 0.0586, 0.6603], ["O", 0.2568, 0.4656, 0.682], ["O", 0.6135, 0.6912, 0.581], ["Si", 0.2576, 0.5685, 0.2495], ["O", 0.8492, 0.9902, 0.2746], ["O", 0.3907, 0.0616, 0.0852], ["Si", 0.7278, 0.0247, 0.0401], ["Si", 0.1906, 0.1974, 0.9038], ["O", 0.7064, 0.0794, 0.7171]]}, "run_times": ["r²SCAN and HSE06 on the channel's crystal in our DFT code (8 atoms): 8 s on 16 vCPUs (Intel Xeon).", "melt, quench and vibrations of the glass with PET-MAD, 6 runs (118 atoms): 2,823 to 2,901 s each on 4 vCPUs (AMD EPYC).", "r²SCAN relaxation of the glass in our DFT code, 6 runs (118 atoms): 81 to 374 s each on 16 vCPUs (AMD EPYC, Intel Xeon).", "levels of the glass in our DFT code, once with HSE06 and twice with dielectric-dependent PBE0, 6 runs (118 atoms): 159 to 203 s each on 16 vCPUs (AMD EPYC).", "melt and quench of the insulator on the channel with PET-MAD, 10 runs (291 atoms): 828 to 2,012 s each on 16 vCPUs (AMD EPYC, Intel Xeon).", "r²SCAN relaxation of the stack in our DFT code, 10 runs (387 atoms): 128 to 334 s each on 16 vCPUs (AMD EPYC, Intel Xeon)."]}